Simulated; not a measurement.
{"formula": "Ra4CaMn2MoO12", "space_group": "R3m", "property": "refractive index and optical absorption", "method": {"name": "r²SCAN+U by independent particles, moved to HSE06's gap, without excitons, local fields, phonons or spin–orbit coupling", "program": "dft", "known_error": "We have no test on magnets, and in our tests on 54 other crystals with direct gaps over 1.2 eV, it missed the refractive index measured below the gap by 3% on average."}, "notes": ["In a magnet one shift for all transitions is crude, and those within an ion's own shell, which colour many such crystals, are missing.", "The onsets share the error of HSE06's gap. In our tests on 44 magnetic insulators of 3d metals, HSE06 missed the measured gap, mostly an edge of absorption, by 0.7 eV on average, and was usually too wide.", "The remaining notes are on the crystal's structure and ground state.", "Nearly all the compounds of Ra from which the hull is built are copies of like elements' compounds, so a missing competing phase is likelier than usual.", "In our tests on oxides, the gap in r²SCAN with a U missed measured ones by 0.5 eV on average, and was about as often too wide as too narrow.", "r²SCAN+U can choose the wrong magnetic order, or give one to a crystal that really has none."], "caution": "Some of these results are doubtful; see the notes after them.", "structure": {"cell": {"a": 5.963, "c": 29.217}, "sites": [["Ra", "3a", 0, 0, 0], ["Ra", "3a", 0, 0, 0.1457], ["Ra", "3a", 0, 0, 0.4071], ["Ra", "3a", 0, 0, 0.5724], ["Ca", "3a", 0, 0, 0.2828], ["Mn", "3a", 0, 0, 0.6892], ["Mn", "3a", 0, 0, 0.7759], ["Mo", "3a", 0, 0, 0.8679], ["O", "9b", 0.1435, 0.8565, 0.7367], ["O", "9b", 0.1555, 0.8445, 0.8977], ["O", "9b", 0.1827, 0.8173, 0.3223], ["O", "9b", 0.191, 0.809, 0.4862]], "relaxed_in": "r²SCAN+U (U = 1.7 eV on Mn and 2.7 eV on Mo)", "starting_structure": "a guess, made by putting other elements into another crystal's structure, with its cell estimated from like compounds, by learned potentials and a fit to DFT's volumes"}, "values": {"refractive_index_at_long_wavelengths": 2.14, "electronic_permittivity": 4.56, "refractive_index_at_589_nm": 2.21, "refractive_index_at_589_nm_by_polarisation": {"across c": 2.18, "along c": 2.27}, "birefringence_at_long_wavelengths": 0.071, "birefringence_at_589_nm": 0.093, "abbe_number": 19, "onset_of_direct_absorption_at_1_per_μm_eV": 3.4, "onset_above_band_gap_eV": 0.06, "onset_of_direct_absorption_at_10_per_μm_eV": 3.91, "direct_absorption_at_589_nm_per_μm": 0, "efficiency_of_an_ideal_solar_cell_0.5_μm_thick_by_direct_absorption_percent": 1.7}, "ground_state": {"method": "r²SCAN+U", "program": "dft", "energy_above_hull_meV_per_atom": 12, "magnetic_order": "antiferromagnetic"}, "notes_on_the_results": {"notes": ["Every transition is moved up by 0.99 eV, which makes the least direct gap 3.36 eV, as in HSE06. That is also its band gap, to within 0.02 eV.", "The transition across r²SCAN+U's least direct gap is weak: its Kane energy 2|p|²/m is 0.02 eV, as a mean over polarisations (0.00 across c and 0.06 along c). The first transition at that point whose mean Kane energy is 1 eV or more lies 1.86 eV higher.", "Some polarisation reaches 1 per μm at 3.37 eV, and at 3.49 eV all of them do, a spread of 0.11 eV. By axis, it is first reached at 3.48 eV across c and 3.37 eV along c.", "Up to 10 eV, the mean ε₂, smoothed by 0.1 eV, has peaks of 4.7 at 5.3 eV, 5.5 at 5.9 eV and 4.9 at 8.5 eV.", "The order of its spins splits polarisations that the given structure makes alike, so the spread of the onsets is unsure, and the birefringence may owe something to that order."]}, "run_times": {"this_property": ["HSE06 single point with band energies (40 atoms, 9 k-points, bands at 3 k-points, spin-polarised): 1.9 min on 32 vCPUs (Intel Xeon).", "r²SCAN+U single point with independent-particle optics, 2 runs (40 atoms, 100 k-points, spin-polarised): 5.7 min (1 k-point for the optics, 138 empty bands) and 1.9 h (205 empty bands, k·p interpolation between the k-points) on 16 vCPUs (Intel Xeon).", "Together these used 33 vCPU-hours."]}}